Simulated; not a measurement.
{"formula": "CsCrP2Se6S", "space_group": "C2", "property": "Bader charges", "method": {"name": "r²SCAN+rVV10, with Bader's analysis of the density", "program": "our DFT code", "known_error": "In our tests on over 100 crystals, our DFT code's and VASP's mean charges of an element differed by 0.01 e in the median, and by about 0.3 e at most, in perchlorates, where our DFT code's match a calculation with all the electrons."}, "notes": ["A Bader charge is not an oxidation state: in a salt it's usually smaller, and in an alloy it also counts how the atoms share the space.", "Our own script averages the atoms' charges, and gives any maximum of the density on a bond between two like atoms of a non-metal or metalloid to those atoms.", "The remaining notes are on the crystal's structure and ground state.", "Without a U, the gap in r²SCAN+rVV10 of a compound with moments on an open d shell can be several times too narrow.", "r²SCAN+rVV10 can choose the wrong magnetic order, or give one to a crystal that really has none."], "values": {"mean_charges_e": {"Cs": 0.83, "Cr": 1.27, "P": 0.67, "Se": -0.47, "S": -0.6}, "mean_basin_volumes_Å3": {"Cs": 38.2, "Cr": 10.8, "P": 14.2, "Se": 33.5, "S": 26.8}}, "structure": {"cell": {"a": 8.962, "b": 10.135, "c": 6.791, "beta": 98.37}, "sites": [["Cs", "2a", 0, 0, 0], ["Cr", "2b", 0, 0.5689, 0.5], ["P", "4c", 0.1958, 0.2203, 0.5734], ["Se", "4c", 0.1394, 0.3965, 0.7304], ["Se", "4c", 0.1589, 0.5917, 0.223], ["Se", "4c", 0.1836, 0.7389, 0.6823], ["S", "2b", 0, 0.0968, 0.5]], "relaxed_in": "r²SCAN+rVV10", "starting_structure": "a calculated one from the Open Quantum Materials Database"}, "ground_state": {"method": "r²SCAN+rVV10", "program": "our DFT code", "energy_above_hull_meV_per_atom": 4, "magnetic_order": "antiferromagnetic"}, "run_times": {"this_property": ["Our DFT code, r²SCAN+rVV10 single point with Bader charges (22 atoms, 72 k-points, spin-polarised): 90 s on 16 vCPUs (AMD EPYC)."]}}